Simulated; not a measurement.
{"series": "Ions by the loss of NMe2 from MF(NMe2)2, in the gas", "what_changes": "the central atom, M", "about": "These values are gathered from the members' own records, and the series may have further members that aren't given here. A pair of members is compared in the methods that have both. The methods disagree on it if two put it in opposite orders, each by more than any stated margin, and it's otherwise too close to tell if one is within that margin. Signs are counted likewise. A percentage is null where the mean size is within the margin. Agreement between methods doesn't show that they're right.", "quantities": [{"quantity": "the threshold at 0 K of dissociative attachment, with the electron on what is lost, in eV", "methods_and_checks": ["A threshold is the least energy that an electron has to bring for the parts at rest, with no barrier or resonance calculated, and a negative one means that the step gives out energy. Single points in PySCF, in a triple-zeta basis with diffuse functions (quadruple zeta for CCSD(T)), on ωB97X-D3(BJ) structures, with a shared spin–orbit shift and, unless the value is vertical, zero-point energy. A member may never have been made. Each ion has the lowest form that any start reached. Other isomers weren't searched for, and may lie lower. Thresholds of attachment aren't checked against measurements."], "members": [{"member": "e⁻ + ZrF(NMe2)2 → ZrF(NMe2) + NMe2⁻", "note": "The methods disagree on the spin of ZrF(NMe2): the singlet is lower in ωB97M-V, by up to 0.04 eV. The relaxed ZrF(NMe2) is taken as the triplet in every method.", "ωB97M-V": 3.6, "PBE0-D3(BJ)": 3.54, "r²SCAN-D4": 3.45, "B2GP-PLYP-D3(BJ)": 3.71}, {"member": "e⁻ + HfF(NMe2)2 → HfF(NMe2) + NMe2⁻", "ωB97M-V": 3.25, "PBE0-D3(BJ)": 3.47, "r²SCAN-D4": 3.69, "B2GP-PLYP-D3(BJ)": 3.41}, {"member": "e⁻ + SiF(NMe2)2 → SiF(NMe2) + NMe2⁻", "ωB97M-V": 1.26, "PBE0-D3(BJ)": 1.53, "r²SCAN-D4": 1.53, "B2GP-PLYP-D3(BJ)": 1.45, "CCSD(T)": 1.39}], "agreement": {"margin": 0.05, "all methods": {"on_each_member's_sign": {"agree": 3, "disagree": 0}, "on_each_pair's_order": {"agree": 2, "disagree": 1}}, "PBE0-D3(BJ) against ωB97M-V": {"on_each_member's_sign": {"agree": 3, "disagree": 0}, "on_each_pair's_order": {"agree": 3, "disagree": 0}, "mean_difference": 0.143, "mean_absolute_difference_as_percent_of_the_mean_size": 6.8, "mean_absolute_difference_in_changes_between_members_as_percent_of_their_mean_size": 14.1}, "r²SCAN-D4 against ωB97M-V": {"on_each_member's_sign": {"agree": 3, "disagree": 0}, "on_each_pair's_order": {"agree": 2, "disagree": 1}, "mean_difference": 0.187, "mean_absolute_difference_as_percent_of_the_mean_size": 10.6, "mean_absolute_difference_in_changes_between_members_as_percent_of_their_mean_size": 25.2}, "B2GP-PLYP-D3(BJ) against ωB97M-V": {"on_each_member's_sign": {"agree": 3, "disagree": 0}, "on_each_pair's_order": {"agree": 3, "disagree": 0}, "mean_difference": 0.153, "mean_absolute_difference_as_percent_of_the_mean_size": 5.7, "mean_absolute_difference_in_changes_between_members_as_percent_of_their_mean_size": 3.4}}}, {"quantity": "the threshold at 0 K of dissociative ionisation, in eV", "methods_and_checks": ["A threshold is the least energy that an electron has to bring for the parts at rest, with no barrier or resonance calculated, and a negative one means that the step gives out energy. Single points in PySCF, in a triple-zeta basis with diffuse functions (quadruple zeta for CCSD(T)), on ωB97X-D3(BJ) structures, with a shared spin–orbit shift and, unless the value is vertical, zero-point energy. A member may never have been made. Each ion has the lowest form that any start reached. Other isomers weren't searched for, and may lie lower. The check that follows covers only the members that are marked as within it. On 16 measured thresholds of dissociative ionisation (of halomethanes, three hydrides and three carbonyls), ωB97M-V is off by a mean of 0.25 eV (2.1%), which passes the limit of 3% that was set beforehand, as do its trends."], "members": [{"member": "e⁻ + ZrF(NMe2)2 → ZrF(NMe2)⁺ + NMe2 + 2 e⁻", "ωB97M-V": 10.07, "PBE0-D3(BJ)": 10.02, "r²SCAN-D4": 9.91, "B2GP-PLYP-D3(BJ)": 10.18}, {"member": "e⁻ + HfF(NMe2)2 → HfF(NMe2)⁺ + NMe2 + 2 e⁻", "ωB97M-V": 10.31, "PBE0-D3(BJ)": 10.2, "r²SCAN-D4": 10.18, "B2GP-PLYP-D3(BJ)": 10.32}, {"member": "e⁻ + SiF(NMe2)2 → SiF(NMe2)⁺ + NMe2 + 2 e⁻", "ωB97M-V": 10.68, "PBE0-D3(BJ)": 10.68, "r²SCAN-D4": 10.54, "B2GP-PLYP-D3(BJ)": 10.68, "CCSD(T)": 10.8}], "agreement": {"margin": 0.05, "all methods": {"on_each_member's_sign": {"agree": 3, "disagree": 0}, "on_each_pair's_order": {"agree": 3, "disagree": 0}}, "PBE0-D3(BJ) against ωB97M-V": {"on_each_member's_sign": {"agree": 3, "disagree": 0}, "on_each_pair's_order": {"agree": 3, "disagree": 0}, "mean_difference": -0.0533, "mean_absolute_difference_as_percent_of_the_mean_size": 0.5, "mean_absolute_difference_in_changes_between_members_as_percent_of_their_mean_size": 18.0}, "r²SCAN-D4 against ωB97M-V": {"on_each_member's_sign": {"agree": 3, "disagree": 0}, "on_each_pair's_order": {"agree": 3, "disagree": 0}, "mean_difference": -0.143, "mean_absolute_difference_as_percent_of_the_mean_size": 1.4, "mean_absolute_difference_in_changes_between_members_as_percent_of_their_mean_size": 4.9}, "B2GP-PLYP-D3(BJ) against ωB97M-V": {"on_each_member's_sign": {"agree": 3, "disagree": 0}, "on_each_pair's_order": {"agree": 3, "disagree": 0}, "mean_difference": 0.04, "mean_absolute_difference_as_percent_of_the_mean_size": 0.4, "mean_absolute_difference_in_changes_between_members_as_percent_of_their_mean_size": 18.0}}}, {"quantity": "the threshold at 0 K of dissociative attachment, with the electron on what remains, in eV", "methods_and_checks": ["A threshold is the least energy that an electron has to bring for the parts at rest, with no barrier or resonance calculated, and a negative one means that the step gives out energy. Single points in PySCF, in a triple-zeta basis with diffuse functions (quadruple zeta for CCSD(T)), on ωB97X-D3(BJ) structures, with a shared spin–orbit shift and, unless the value is vertical, zero-point energy. A member may never have been made. Each ion has the lowest form that any start reached. Other isomers weren't searched for, and may lie lower. Thresholds of attachment aren't checked against measurements."], "members": [{"member": "e⁻ + ZrF(NMe2)2 → ZrF(NMe2)⁻ + NMe2", "ωB97M-V": 3.3, "PBE0-D3(BJ)": 3.35, "r²SCAN-D4": 3.3, "B2GP-PLYP-D3(BJ)": 3.48}, {"member": "e⁻ + HfF(NMe2)2 → HfF(NMe2)⁻ + NMe2", "ωB97M-V": 3.41, "PBE0-D3(BJ)": 3.42, "r²SCAN-D4": 3.46, "B2GP-PLYP-D3(BJ)": 3.55}], "agreement": {"margin": 0.05, "all methods": {"on_each_member's_sign": {"agree": 2, "disagree": 0}, "on_each_pair's_order": {"agree": 1, "disagree": 0}}, "PBE0-D3(BJ) against ωB97M-V": {"on_each_member's_sign": {"agree": 2, "disagree": 0}, "on_each_pair's_order": {"agree": 1, "disagree": 0}, "mean_difference": 0.03, "mean_absolute_difference_as_percent_of_the_mean_size": 0.9, "mean_absolute_difference_in_changes_between_members_as_percent_of_their_mean_size": 36.4}, "r²SCAN-D4 against ωB97M-V": {"on_each_member's_sign": {"agree": 2, "disagree": 0}, "on_each_pair's_order": {"agree": 1, "disagree": 0}, "mean_difference": 0.025, "mean_absolute_difference_as_percent_of_the_mean_size": 0.7, "mean_absolute_difference_in_changes_between_members_as_percent_of_their_mean_size": 45.5}, "B2GP-PLYP-D3(BJ) against ωB97M-V": {"on_each_member's_sign": {"agree": 2, "disagree": 0}, "on_each_pair's_order": {"agree": 1, "disagree": 0}, "mean_difference": 0.16, "mean_absolute_difference_as_percent_of_the_mean_size": 4.8, "mean_absolute_difference_in_changes_between_members_as_percent_of_their_mean_size": 36.4}}}]}